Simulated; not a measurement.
{"formula": "C7H10O5", "space_group": "P1", "property": "electric field gradients and quadrupole couplings", "method": {"name": "r²SCAN+rVV10", "program": "dft", "known_error": "In our tests on 74 crystals, 83 quadrupole couplings of various elements lay typically 10% from the measured ones, and within 25% four times in five, though small ones can be far off."}, "notes": ["The gradients are for atoms at rest. Vzz is the tensor's principal value of largest size. A coupling is the size of eQVzz/h, for the isotope's tabulated quadrupole moment Q (Stone, IAEA, INDC(NDS)-0833, 2021). A site's number counts its element's sites in the structure's order.", "Our tests had no ²H. Where water or a CH₃, NH₃ or NH₄ group turns, a measured coupling is an average, and can be far smaller.", "The remaining notes are on the crystal's structure and ground state.", "In a crystal of molecules, the gap in r²SCAN+rVV10 was typically 35 to 45% narrower than by G₀W₀ in our tests."], "caution": "Some of these results are doubtful; see the notes after them.", "structure": {"cell": {"a": 5.027, "b": 5.33, "c": 7.27, "alpha": 95.55, "beta": 104.21, "gamma": 103.14}, "sites": [["C", "1a", 0, 0, 0], ["C", "1a", 0.0713, 0.1144, 0.4538], ["C", "1a", 0.1739, 0.887, 0.5253], ["C", "1a", 0.6679, 0.556, 0.8632], ["C", "1a", 0.83, 0.9802, 0.2674], ["C", "1a", 0.8884, 0.7138, 0.2175], ["C", "1a", 0.9296, 0.7074, 0.0173], ["H", "1a", 0.0397, 0.7821, 0.6057], ["H", "1a", 0.1064, 0.626, 1.0059], ["H", "1a", 0.2282, 0.0881, 0.0607], ["H", "1a", 0.2357, 0.4388, 0.3688], ["H", "1a", 0.395, 0.9429, 0.6122], ["H", "1a", 0.5511, 0.4011, 0.5945], ["H", "1a", 0.6211, 0.9638, 0.2912], ["H", "1a", 0.7223, 0.5482, 0.2286], ["H", "1a", 0.9362, 0.0412, 0.8538], ["H", "1a", 0.9966, 0.2202, 0.5588], ["O", "1a", 0.1545, 0.7204, 0.3518], ["O", "1a", 0.3005, 0.2852, 0.4087], ["O", "1a", 0.4266, 0.5114, 0.8781], ["O", "1a", 0.7309, 0.4823, 0.7022], ["O", "1a", 0.8406, 0.1122, 0.1077]], "relaxed_in": "r²SCAN+rVV10", "starting_structure": "a measured one from the Crystallography Open Database"}, "values": {"sites": {"C1": {"Vzz_1e21_V_per_m2": 3.91, "asymmetry": 0.39}, "C2": {"Vzz_1e21_V_per_m2": 3.72, "asymmetry": 0.31}, "C3": {"Vzz_1e21_V_per_m2": 4.29, "asymmetry": 0.24}, "C4": {"Vzz_1e21_V_per_m2": 3.81, "asymmetry": 0.91}, "C5": {"Vzz_1e21_V_per_m2": 3.41, "asymmetry": 0.45}, "C6": {"Vzz_1e21_V_per_m2": 3.97, "asymmetry": 0.3}, "C7": {"Vzz_1e21_V_per_m2": -1.14, "asymmetry": 0.11}, "H1": {"Vzz_1e21_V_per_m2": 2.57, "asymmetry": 0.07, "isotope": "2H", "quadrupole_coupling_size_MHz": 0.177, "highest_NQR_line_MHz": 0.136}, "H2": {"Vzz_1e21_V_per_m2": 2.59, "asymmetry": 0.03, "isotope": "2H", "quadrupole_coupling_size_MHz": 0.179, "highest_NQR_line_MHz": 0.136}, "H3": {"Vzz_1e21_V_per_m2": 2.63, "asymmetry": 0.05, "isotope": "2H", "quadrupole_coupling_size_MHz": 0.182, "highest_NQR_line_MHz": 0.139}, "H4": {"Vzz_1e21_V_per_m2": 2.97, "asymmetry": 0.16, "isotope": "2H", "quadrupole_coupling_size_MHz": 0.205, "highest_NQR_line_MHz": 0.162}, "H5": {"Vzz_1e21_V_per_m2": 2.74, "asymmetry": 0.07, "isotope": "2H", "quadrupole_coupling_size_MHz": 0.189, "highest_NQR_line_MHz": 0.145}, "H6": {"Vzz_1e21_V_per_m2": 2.26, "asymmetry": 0.1, "isotope": "2H", "quadrupole_coupling_size_MHz": 0.156, "highest_NQR_line_MHz": 0.121}, "H7": {"Vzz_1e21_V_per_m2": 2.63, "asymmetry": 0.07, "isotope": "2H", "quadrupole_coupling_size_MHz": 0.182, "highest_NQR_line_MHz": 0.14}, "H8": {"Vzz_1e21_V_per_m2": 2.65, "asymmetry": 0.06, "isotope": "2H", "quadrupole_coupling_size_MHz": 0.183, "highest_NQR_line_MHz": 0.14}, "H9": {"Vzz_1e21_V_per_m2": 2.75, "asymmetry": 0.07, "isotope": "2H", "quadrupole_coupling_size_MHz": 0.19, "highest_NQR_line_MHz": 0.146}, "H10": {"Vzz_1e21_V_per_m2": 2.59, "asymmetry": 0.08, "isotope": "2H", "quadrupole_coupling_size_MHz": 0.179, "highest_NQR_line_MHz": 0.138}, "O1": {"Vzz_1e21_V_per_m2": -18.6, "asymmetry": 0.82, "Vzz_axis": "at 89° to its shortest bond (to C)", "isotope": "17O", "quadrupole_coupling_size_MHz": 11.5, "highest_NQR_line_MHz": 3.14}, "O2": {"Vzz_1e21_V_per_m2": -14.8, "asymmetry": 0.99, "isotope": "17O", "quadrupole_coupling_size_MHz": 9.18, "highest_NQR_line_MHz": 2.43}, "O3": {"Vzz_1e21_V_per_m2": -14.7, "asymmetry": 0.02, "Vzz_axis": "at 89° to its shortest bond (to C)", "isotope": "17O", "quadrupole_coupling_size_MHz": 9.09, "highest_NQR_line_MHz": 2.73}, "O4": {"Vzz_1e21_V_per_m2": 12.3, "asymmetry": 0.2, "Vzz_axis": "at 46° to the line to its nearest atom, an H", "isotope": "17O", "quadrupole_coupling_size_MHz": 7.63, "highest_NQR_line_MHz": 2.27}, "O5": {"Vzz_1e21_V_per_m2": -18.8, "asymmetry": 0.96, "Vzz_axis": "at 89° to its shortest bond (to C)", "isotope": "17O", "quadrupole_coupling_size_MHz": 11.6, "highest_NQR_line_MHz": 3.1}}}, "ground_state": {"method": "r²SCAN+rVV10", "program": "dft", "energy_above_hull_meV_per_atom": 228, "magnetic_order": "none"}, "notes_on_the_results": {"notes": ["By Löwdin's projections, O1's p orbital along the axis of Vzz holds 1.89 electrons, and the two across it 1.42 each on average; O2's p orbital along the axis of Vzz holds 1.88 electrons, and the two across it 1.50 each on average; O5's p orbital along the axis of Vzz holds 1.88 electrons, and the two across it 1.43 each on average. These counts move charge from anions to cations, so they compare only between sites with like neighbours, and to about 0.03 electron. In our tests such counts followed large changes of a gradient, but not always those of about 10%.", "Where the asymmetry is near 1, Vzz's sign and axis say little.", "The remaining notes are on the crystal's structure and ground state.", "Its volume ends 5% smaller than in the measured structure from which it began. The calculation leaves out thermal and zero-point expansion."]}, "run_times": {"this_property": ["r²SCAN+rVV10 single point with electric field gradients (22 atoms, 252 k-points): 12 s on 16 vCPUs (AMD EPYC).", "r²SCAN+rVV10 single point (22 atoms, 252 k-points): 16 s on 16 vCPUs (AMD EPYC).", "Together these used 7.5 vCPU-minutes."]}}